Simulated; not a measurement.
{"formula": "Ba6Sr7Ca16", "space_group": "Fm-3m", "property": "Bader charges", "method": {"name": "r²SCAN, with Bader's analysis of the density", "program": "our DFT code", "known_error": "In our tests on over 100 crystals, our DFT code's and VASP's mean charges of an element differed by 0.01 e in the median, and by about 0.3 e at most, in perchlorates, where our DFT code's match a calculation with all the electrons."}, "notes": ["Sites are numbered by element in the order of the structure's list, and are given only where an element's atoms differ by 0.05 e or more.", "A Bader charge is not an oxidation state: in a salt it's usually smaller, and in an alloy it also counts how the atoms share the space.", "Our own script averages the atoms' charges, and gives any maximum of the density on a bond between two like atoms of a non-metal or metalloid to those atoms."], "caution": "Some of these results are doubtful; see the notes after them.", "values": {"mean_charges_e": null}, "structure": {"cell": {"a": 18.443}, "sites": [["Ba", "24e", 0.2975, 0, 0], ["Sr", "4a", 0, 0, 0], ["Sr", "24d", 0, 0.25, 0.25], ["Ca", "32f", 0.1207, 0.1207, 0.1207], ["Ca", "32f", 0.3256, 0.3256, 0.3256]], "relaxed_in": "r²SCAN", "starting_structure": "a calculated one from the Alexandria database"}, "ground_state": {"method": "r²SCAN", "program": "our DFT code", "energy_above_hull_meV_per_atom": 65, "magnetic_order": "ferromagnetic"}, "notes_on_the_results": {"notes": ["A run for this analysis departs from the ground state's: a moment differs by 1.28 μB. So one of the two isn't converged, or they are in different states. For that reason its figures, which follow, don't count as the crystal's values.", "Bader charges, in e, as each element's mean: Ba +0.90, Sr +0.22 and Ca −0.36.", "The density has maxima away from the nuclei, whose 1.23 electrons per formula unit belong to no atom.", "Where an element's atoms differ, their charges by site are: Sr1 −0.38, Sr2 +0.33, Ca1 +0.00 and Ca2 −0.72.", "The atoms' regions have mean volumes, in Å³, of: Ba 50.7, Sr 48.1 and Ca 56.6.", "The remaining notes are on the crystal's structure and ground state.", "DFT often gives a metal weak moments that the real one lacks, so this one's may not be real."]}, "run_times": {"this_property": ["Our DFT code, r²SCAN single point with Bader charges (29 atoms, 4×4×4 k-mesh, spin-polarised): 24 min on 16 vCPUs (Intel Xeon)."]}}